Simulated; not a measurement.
{"formula": "Ag", "space_group": "Fm-3m", "property": "relaxed structure and ground state", "method": {"name": "vdW-DF2", "program": "VASP 6.6.1", "in_general": "The crystal is relaxed with density functional theory in VASP, a plane-wave PAW code, using vdW-DF2, a nonlocal van der Waals functional, with spin. DFT starts from a learned potential's guess (PET-MAD or PET-OMat) where that lies near the starting structure, and from the starting structure too where the guess goes far. A few collinear magnetic orders are tried wherever a moment survives, and the relaxation keeps the starting symmetry unless such an order lowers it. All this is at 0 K, for perfectly ordered crystals, without zero-point energy, spin–orbit coupling or a Hubbard U. VASP gives the energies, forces and stresses, and our own optimiser moves the atoms and the cell, with the stress corrected for the finite cutoff."}, "structure": {"cell": {"a": 4.323}, "sites": [["Ag", "4a", 0, 0, 0]], "relaxed_in": "vdW-DF2", "starting_structure": "a measured one from the Crystallography Open Database", "before_relaxation": {"space_group": "Fm-3m", "cell": {"a": 4.086}, "sites": [["Ag", "4a", 0, 0, 0]]}}, "values": {"volume_Å3_per_atom": 20.2, "density_g_per_cm3": 8.87, "formation_energy_eV_per_atom": 0.0, "band_gap_eV": 0.0, "magnetic_order": "none"}, "measured": ["Measured at 293 K: a = 4.086 Å (Suh et al., Journal of Materials Science, 1988; COD 9013045). The relaxed volume is 18.4% larger."], "notes_on_the_results": {"notes": ["Relaxed Ag: space group Fm-3m, 1 atom in the primitive cell, 20.20 Å³ per atom, 8.87 g/cm³", "Neighbours: Ag has 12 Ag at 3.06 Å [cuboctahedron].", "Formation energy: 0.000 eV per atom, from fcc Ag (space group Fm-3m).", "Magnetism: no moments. No lower state came from starting with parallel spins.", "Band gap (vdW-DF2): none, so it is a metal. The density of states at the Fermi level, averaged over about 0.1 eV, is 0.29 per eV per atom."]}, "run_times": {"this_calculation": ["VASP, vdW-DF2 single point, 3 runs (1 atom, light settings): from 9 s (2,000 k-points) to 17 s (2,000 k-points, spin-polarised) on 16 vCPUs (AMD EPYC), summing to 42 s.", "The learned potential PET-OMat, finite-difference Hessian to precondition DFT's relaxation, 2 runs (1 atom): 11 s each on 4 vCPUs (AMD EPYC).", "VASP, vdW-DF2 relaxation, 2 runs (1 atom): 44 s (13×13×13 k-mesh, 4 steps) and 48 s (17×17×17 k-mesh, 3 steps) on 16 vCPUs.", "VASP, vdW-DF2 single point with band energies (1 atom, 13×13×13 k-mesh, bands at 177 k-points): 22 s on 16 vCPUs (AMD EPYC).", "Together these used 43 vCPU-minutes."]}}